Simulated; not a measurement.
{"formula": "Cu2MoO4(SeO3)", "space_group": "P2_1/c", "property": "a calculation that gave no result", "of": {"calculation": "magnetocrystalline anisotropy", "settings": {"functional": "r2SCAN", "self-consistent": false}}, "method": {"name": "magnetocrystalline anisotropy, for the crystal as relaxed in r²SCAN+U+rVV10 (U = 3 eV on Cu and 2.7 eV on Mo)", "program": "dft"}, "notes": ["The remaining notes are on the crystal's structure and ground state.", "In our tests on ten oxides and oxychlorides of divalent Cu, the gap in r²SCAN with a U missed measured ones by 0.4 eV on average, and was from 1.0 too narrow to 0.4 too wide.", "r²SCAN+U+rVV10 can choose the wrong magnetic order, or give one to a crystal that really has none."], "structure": {"cell": {"a": 8.065, "b": 8.985, "c": 8.376, "beta": 104.94}, "sites": [["Cu", "4e", 0.1844, 0.0076, 0.4725], ["Cu", "4e", 0.1869, 0.0069, 0.119], ["Mo", "4e", 0.3814, 0.7084, 0.3438], ["Se", "4e", 0.1827, 0.1729, 0.795], ["O", "4e", 0.0635, 0.1144, 0.6067], ["O", "4e", 0.0637, 0.1086, 0.9215], ["O", "4e", 0.113, 0.143, 0.279], ["O", "4e", 0.284, 0.6057, 0.8211], ["O", "4e", 0.3211, 0.6025, 0.1616], ["O", "4e", 0.3301, 0.6082, 0.5051], ["O", "4e", 0.3974, 0.2304, 0.1063]], "relaxed_in": "r²SCAN+U+rVV10 (U = 3 eV on Cu and 2.7 eV on Mo)", "starting_structure": "a measured one from the Crystallography Open Database"}, "ground_state": {"method": "r²SCAN+U+rVV10", "program": "dft", "energy_above_hull_meV_per_atom": 19, "magnetic_order": "antiferromagnetic"}, "notes_on_the_results": {"notes": ["The anisotropy is not settled, since second variation couldn't be solved, and self-consistent runs alone aren't made for an order of so low a symmetry. The finest k-mesh has 20 points, with a smearing of 0.05 eV."]}, "run_times": {"this_calculation": ["r²SCAN single point with force-theorem magnetic anisotropy, stopped by an error (44 atoms, 20 k-points, spin-polarised): 4.2 min on 16 vCPUs (AMD EPYC).", "r²SCAN single point (44 atoms, 20 k-points, spin-polarised): 1.7 min on 16 vCPUs (AMD EPYC).", "pymatgen, Ewald sums of magnetic dipoles: 1 s on 4 vCPUs (AMD EPYC).", "Together these used 95 vCPU-minutes."]}}